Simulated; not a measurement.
{"step": "SiH3CH3* → SiH2CH3* + H*", "covered_by": "Si*, 21 in the cell, or 16.9 a nm²", "face": "tetragonal MoSi₂(112)", "about": "Part of a network of reactions for the thermal atomic layer deposition of MoSi2 on itself. The slab was cut from the crystal at rev-vdW-DF2's lattice (a = 3.215, c = 7.867 Å), and is 8.3 Å thick, with its lowest 57% of atoms held and Si outermost. In rev-vdW-DF2 it had the lowest surface energy of 19 endings of 9 low-index faces that aren't polar, each in its smallest cell, at chemical potentials midway between those of the film's equilibria with its two neighbouring solids. In rev-vdW-DF2's tests of this slab with Cl, CO and an adatom, a finer k-mesh than the energies' moved an energy of adsorption by up to 0.02 eV (1.8%), a wider cell (where the site was the same) by 0.03 eV (2.3%), and more held layers by 0.09 eV (7.4%), where the percentages are of those energies' mean size. Its outer atoms shift off their symmetric places, in patterns that lie within 0.02 eV a cell of one another. The film is taken to be this form of the crystal, though it may grow in another, or be amorphous.", "method": "Plane-wave PAW DFT in our DFT code. rev-vdW-DF2 made the structures and vibrations, from starts that learned potentials proposed, and r²SCAN+rVV10, optB88-vdW and RPBE are single points on those structures. optB88-vdW is close kin to rev-vdW-DF2, so their agreement shows little. RPBE has no dispersion, so it binds large fragments too weakly, to the slab and to each other. A star marks what is adsorbed. Energies are electronic, with no zero-point energy unless they say so. PET-MAD ran with D3 dispersion. The slab is Mo24Si60, with its lowest 48 atoms held, in a cell of 1.24 nm² by 30 Å, with a dipole correction. Its k-mesh is 2×2 shifted for structures and 3×3 for energies, which are extrapolated from a Gaussian smearing of 0.2 eV. Each energy had a search for lower electronic states. rev-vdW-DF2's also tested for a magnet, and the other methods have spin only where it found one. In a bond or a structure the slab's atoms are marked (s) and the layer's (l), and z is from the slab's highest atom under the layer alone. Atoms count as bonded within 1.22 times the sum of their covalent radii plus 0.1 Å, and hollows of different stacking aren't told apart. Wavenumbers are with the slab held still, so by the reduced mass the stretch of a bond to one of its atoms is too low, by up to about half where that atom is much the lighter. The layer is held still too, so the stretch of a heavy atom's bond to one of its light atoms can be several times too low. The layer serves as the surface. Its atoms stay near their places in the lowest arrangement found in which all touch the slab, and none of the slab's moves by over about 1.8 Å. Each energy is taken against that layer alone. Whatever the equation names is added to the whole layer. Whether such a layer would form, or last at a process's temperature, isn't tested here. Each reactant and product is at its lowest found, in a cell of its own with the whole layer. But SiH3CH3* was sought by landing the free molecule, so a lower form may lie behind a barrier. A path may pass through such a form, and the values still count from the given one.", "the_layer_alone_in_rev-vdW-DF2": {"copies_by_their_bonds": {"Si to 1 Si": 10, "Si to 1 Mo and 2 Si": 5, "Si to 1 Mo and 3 Si": 2, "no bond to the slab": 2, "Si to 1 Mo and 1 Si": 1, "Si to 1 Mo and 4 Si": 1}, "contacts_of_bonding_length_between_copies": {"Si–Si": 33}, "it_rebuilds_the_face": "It moves atoms of the slab by up to about 1.6 Å."}, "search": "The learned potential PET-MAD began 18 scans and 40 guesses with the bonds half made, and refined the lowest. DFT tried 3 of its lowest paths, and a lower one may exist. Moves between sites are taken to be faster than the step.", "known_errors": ["Against 15 barriers of small molecules on Ru, Rh, Ir and NiAl, derived from measurements (three are those of functionals that match molecular beams, one of them RPBE), the mean absolute error was 0.41 eV (46% of the mean size) in rev-vdW-DF2, 0.50 (55%) in r²SCAN+rVV10, 0.35 (39%) in optB88-vdW and 0.16 (18%) in RPBE. On average rev-vdW-DF2 put the 7 from the gas 0.56 eV (77%) too low, the 5 splittings on the surface 0.29 eV (31%) too low and the 3 recombinations 0.28 eV (22%) too high. In rev-vdW-DF2, 29 differences between them of over 0.2 eV (0.87 on average) were 58% off, and 86% had the right sign. So rev-vdW-DF2 missed our pass mark (0.2 eV and 25%, with differences under 50% off and 85% right in sign). RPBE met it. Trends between faces are barely tested. No measured case had a halogen, a precursor or a large ligand, or was on Mo or a silicide.", "That check is of clean faces. Among spectators only two values were checked, water's binding among O on Ru and CO's barrier to burning among O on Rh (with 0.44 of a layer, against the measured 0.5), and the mean absolute error was 0.18 eV (20% of the mean size) in rev-vdW-DF2, 0.33 (37%) in r²SCAN+rVV10, 0.18 (21%) in optB88-vdW and 0.27 (30%) in RPBE. These are too few for a pass.", "A lower arrangement may exist. A fragment that is no step's reactant has seldom had such a start.", "Of 161 random states and tops on covered faces, a search twice as long from another seed found one lower by over 0.1 eV for 29 (18%), by 1.12 eV at most, and only a higher one for 25. It found one for 1 of the 2 that had none.", "In 14 random cases with no spin in the narrower cells, VASP's r²SCAN+rVV10 gave the saddles' heights over their two ends within 0.008 eV of this program's on average (1.0% of their mean size), and 0.04 eV at worst."], "outcome": "The top is a saddle that was converged on DFT's forces, with a negative curvature along its mode. DFT relaxations from its two sides gave the structures before and after it. Those could stop at 0.05 eV/Å, so either may be a shelf and no true minimum.", "top_above_the_reactants_eV": {"covered": {"rev-vdW-DF2": 0.34, "r²SCAN+rVV10": 0.39, "optB88-vdW": 0.35, "RPBE": 0.48, "range": "0.14 eV, 36% of their mean size (0.05 eV without RPBE)"}, "clean": {"rev-vdW-DF2": 0.37, "r²SCAN+rVV10": 0.36, "optB88-vdW": 0.45, "RPBE": 0.51}}, "top_above_the_free_molecule_eV": {"covered": {"rev-vdW-DF2": -0.03, "r²SCAN+rVV10": 0.02, "optB88-vdW": -0.09, "RPBE": 0.67, "range": "0.76 eV, 375% of their mean size (0.11 eV without RPBE)", "signs": "differ, but only by RPBE's"}, "clean": {"rev-vdW-DF2": 0.05, "r²SCAN+rVV10": 0.05, "optB88-vdW": 0.07, "RPBE": 0.65}}, "top_above_the_products_eV": {"covered": {"rev-vdW-DF2": 1.52, "r²SCAN+rVV10": 1.92, "optB88-vdW": 1.63, "RPBE": 1.48, "range": "0.44 eV, 27% of their mean size (0.40 eV without RPBE)"}, "clean": {"rev-vdW-DF2": 1.44, "r²SCAN+rVV10": 1.6, "optB88-vdW": 1.51, "RPBE": 1.6}}, "reaction_energy_eV": {"covered": {"rev-vdW-DF2": -1.18, "r²SCAN+rVV10": -1.53, "optB88-vdW": -1.28, "RPBE": -1.0, "range": "0.53 eV, 42% of their mean size (0.35 eV without RPBE)", "signs": "agree"}, "clean": {"rev-vdW-DF2": -1.07, "r²SCAN+rVV10": -1.24, "optB88-vdW": -1.06, "RPBE": -1.1}}, "rise_of_the_top_from_the_clean_face_eV": {"rev-vdW-DF2": -0.08, "r²SCAN+rVV10": -0.03, "optB88-vdW": -0.17, "RPBE": 0.03, "range": "0.20 eV, of values near zero (0.14 eV without RPBE)", "signs": "too near zero to tell"}, "rates": {"about": "By transition-state theory, at kT/h over the highest in free energy of the top and the two sides, with no tunnelling, diffusion or count of equivalent paths. Where two fragments meet, a constant is per site, and is to be multiplied by both coverages. The adsorbate's atoms vibrate harmonically on a rigid slab, with imaginary modes and those under 50 cm⁻¹ raised to that, which understates the entropy of what is loosely bound. They leave out the layer's own vibrations and the entropy of its arrangements.", "°C": [200, 300, 400], "forward": {"rev-vdW-DF2_zero_point_change_to_the_top_eV": -0.07, "rev-vdW-DF2_prefactor_over_the_top_at_300_°C_per_s": "4.8e+11", "log10_rate_constant_per_s": {"rev-vdW-DF2": [8.8, 9.3, 9.7], "r²SCAN+rVV10": [8.3, 8.9, 9.3], "optB88-vdW": [8.7, 9.3, 9.6], "RPBE": [7.3, 8.1, 8.7], "range": [1.5, 1.2, 1.0], "range_without_RPBE": [0.5, 0.4, 0.4]}}, "backward": {"rev-vdW-DF2_zero_point_change_to_the_top_eV": -0.06, "rev-vdW-DF2_prefactor_over_the_top_at_300_°C_per_s": "7.4e+12", "log10_rate_constant_per_s": {"rev-vdW-DF2": [-2.7, 0.1, 2.0], "r²SCAN+rVV10": [-6.9, -3.4, -1.0], "optB88-vdW": [-3.8, -0.9, 1.2], "RPBE": [-2.2, 0.4, 2.3], "range": [4.7, 3.8, 3.3], "range_without_RPBE": [4.2, 3.5, 3.0]}}, "from_the_gas": {"about": "Of an ideal gas that is trapped at every collision, and then either leaves or takes this step, on 15 sites a nm².", "collisions_per_site_and_s_at_10_Pa": [12000.0, 11000.0, 10000.0], "log10_chance_per_collision": {"rev-vdW-DF2": [-2.7, -2.7, -2.6], "r²SCAN+rVV10": [-3.2, -3.1, -3.0], "optB88-vdW": [-2.0, -2.1, -2.2], "RPBE": [-10.2, -8.9, -7.9], "range": [8.2, 6.8, 5.7], "range_without_RPBE": [1.2, 1.0, 0.8]}}}, "in_rev-vdW-DF2": {"apart": {"SiH3CH3*": "no bond to the slab", "SiH2CH3*": "Si to 1 Si", "H*": "H to 1 Si"}, "along_the_path": {"before": {"eV_against_the_top_on_the_structures_mesh": -0.31, "parting_Si5–H7_Å": 1.5, "bonded": "no bond to the slab"}, "top": {"eV_against_the_top_on_the_structures_mesh": 0.0, "parting_Si5–H7_Å": 1.64, "bonded": "H to 1 Si"}, "after": {"eV_against_the_top_on_the_structures_mesh": -1.06, "parting_Si5–H7_Å": 2.42, "bonded": "Si to 1 Si; H to 1 Si"}}, "at_the_top": {"bonds_to_the_slab_Å": {"H7–Si(l)": [1.86]}, "own_bonds_Å": {"C1–H2": 1.1, "C1–H3": 1.1, "C1–H4": 1.1, "C1–Si5": 1.87, "Si5–H6": 1.5, "Si5–H7": 1.64, "Si5–H8": 1.5}, "bader_charge_e": -0.1, "bader_charges_e": {"C1": -0.73, "H2": 0.02, "H3": 0.02, "H4": 0.03, "Si5": 2.47, "H6": -0.66, "H7": -0.6, "H8": -0.65}, "work_function_eV": {"the_layer_alone": 4.59, "with_it": 4.29}, "wavenumbers_cm-1": "248i 56 87 93 121 173 296 454 492 601 682 811 831 846 934 1233 1365 1394 1397 2102 2124 2937 3014 3019", "structure_Å": "C1 0.00 0.00 4.75; H2 -0.97 0.41 4.44; H3 0.80 0.62 4.31; H4 0.07 0.07 5.84; Si5 0.19 -1.78 4.21; H6 1.50 -2.32 4.71; H7 -0.39 -1.76 2.68; H8 -0.87 -2.69 4.75; Si(l) -2.08 -1.54 1.92"}}, "notes": ["SiH3CH3* is taken as it lands from the gas, with no full bond from its Si to the slab. A form with one may be much lower, and may be the one in which it lands on another face.", "In RPBE the reactant lies above the free molecule at this structure, so barriers and rates from that state mean little there."], "doubts": ["Some of these results are doubtful; see the notes after them."], "notes_on_the_results": {"doubts": ["SiH3CH3* moves distant atoms of the slab or the layer by up to 0.57 Å, so its energy may include a change of the face itself.", "SiH2CH3* moves distant atoms of the slab or the layer by up to 0.62 Å, so its energy may include a change of the face itself.", "H* moves distant atoms of the slab or the layer by up to 0.57 Å, so its energy may include a change of the face itself.", "The top moves distant atoms of the slab or the layer by up to 0.78 Å, so its energy may include a change of the face itself.", "The top is taken against the reactant's rearranged layer too."]}, "run_times": ["a search for a fragment's layers with the learned potential PET-MAD (113 atoms): 2,237 s on 16 vCPUs (AMD EPYC).", "anneals by molecular dynamics, and relaxations with a learned potential, and not DFT (105 atoms): 147 s on one shared H100.", "relaxations with a learned potential, and not DFT (105 atoms): 1 s on one shared H100.", "rev-vdW-DF2 relaxation of a slab in our DFT code, 5 runs (105 atoms): 83 to 223 s each on 16 vCPUs (AMD EPYC, Intel Xeon).", "rev-vdW-DF2 single point on a slab in our DFT code, with a search for lower electronic states, 6 runs (105 to 113 atoms): 33 to 898 s each on 16 vCPUs (AMD EPYC, Intel Xeon).", "a search for a fragment's poses with the learned potential PET-MAD (113 atoms): 353 s on 16 vCPUs (AMD EPYC).", "a search for a step's saddles with the learned potential PET-MAD (113 atoms): 1,598 s on 16 vCPUs (Intel Xeon).", "rev-vdW-DF2 search for a saddle and its ends in our DFT code, with the learned potential PET-MAD choosing the steps (113 atoms): 994 s on 16 vCPUs (AMD EPYC).", "r²SCAN+rVV10 single point on a slab in our DFT code, with a search for lower electronic states, 3 runs (105 to 113 atoms): 295 to 430 s each on 16 vCPUs (Intel Xeon).", "optB88-vdW single point on a slab in our DFT code, with a search for lower electronic states, 3 runs (105 to 113 atoms): 58 to 169 s each on 16 vCPUs (AMD EPYC, Intel Xeon).", "RPBE single point on a slab in our DFT code, with a search for lower electronic states, 3 runs (105 to 113 atoms): 54 to 73 s each on 16 vCPUs (Intel Xeon).", "rev-vdW-DF2 force constants of an adsorbate by finite differences in our DFT code, 2 runs (113 atoms): 429 to 477 s each on 16 vCPUs (AMD EPYC)."]}